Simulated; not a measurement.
{"formula": "HgAl2S4", "space_group": "I-4", "property": "orbital make-up of the electronic states", "method": {"name": "r²SCAN, with Löwdin's projections of the states", "program": "our DFT code", "known_error": "In our tests on 61 crystals, our DFT code and VASP agreed within 0.05 eV on a centre and 1 point on a share nine times in ten, but another choice of orbitals often changes a share by 10 to 60% of itself, and typically moves a centre by 0.1 eV, or by 0.3 for an early metal's d and 0.7 for a metal's p."}, "notes": ["Our DFT code projects the states on free atoms' orbitals, made orthogonal by Löwdin's method, and our own script averages over energy, so counts and shares are approximate.", "A shell's centre is the mean energy of the middle 80% of its filled states, over all its element's atoms, and its marks are the means around their 10% and 90% points. Its count includes its share of the bonds, so a formally empty shell has one too.", "Energies are from the valence-band top, and states are counted down to −17 eV. A shell may have gaps between its marks, so its centre is a mean and needn't be a level. Weight in a distant band can pull a mark far out, and the centre too.", "The shares of the highest filled and the lowest empty state are means over any states that are degenerate with them. Those within 0.3 eV can differ, since a flatter band nearby can outweigh that state.", "These states are calculated without spin–orbit coupling, which would split Hg 5d.", "The remaining notes are on the crystal's structure and ground state.", "The gap in r²SCAN is typically 20 to 30% too narrow, by our tests."], "caution": "Some of these results are doubtful; see the notes after them.", "values": {"filled_shells": {"Hg 5d": {"electrons_per_atom": 9.9, "centre_eV": -5.79, "lower_mark_eV": -6.1, "upper_mark_eV": -4.0}, "Al 3p": {"electrons_per_atom": 1.6, "centre_eV": null, "lower_mark_eV": null, "upper_mark_eV": -1.4}, "S 3p": {"electrons_per_atom": 4.8, "centre_eV": -1.96, "lower_mark_eV": -5.0, "upper_mark_eV": -0.3}}, "shares_within_0.3_eV_of_the_valence_band_top_percent": {"S 3p": 91, "Hg 5d": 4, "Al 3p": 2, "the rest": 3}, "shares_within_0.3_eV_of_the_conduction_band_bottom_percent": {"S 3p": 25, "Al 3p": 1, "the rest": 73}, "shares_of_the_highest_filled_state_percent": {"S 3p": 92, "Hg 5d": 5, "Al 3p": 1, "the rest": 3}, "shares_of_the_lowest_empty_state_percent": {"S 3p": 22, "the rest": 78}}, "structure": {"cell": {"a": 5.581, "c": 10.233}, "sites": [["Hg", "2a", 0, 0, 0], ["Al", "2b", 0, 0, 0.5], ["Al", "2c", 0, 0.5, 0.25], ["S", "8g", 0.2331, 0.2199, 0.6352]], "relaxed_in": "r²SCAN", "starting_structure": "a measured one from the Crystallography Open Database"}, "ground_state": {"method": "r²SCAN", "program": "our DFT code", "energy_above_hull_meV_per_atom": 0, "magnetic_order": "none"}, "notes_on_the_results": {"notes": ["Part of Al 3p lies far down, among the s bands, which pull its lower mark down to −12.3 eV, and can pull its centre too, which comes out at −5.98 eV, so neither is given as a value.", "The rest of the states lies in shells that aren't named, such as most elements' outer s, or in no orbital, as between the atoms. At the conduction-band bottom it is so large that the named shells are a poor description. Most metals' empty p shells aren't projected on, so their neighbours' counts and shares take in part of that weight.", "The remaining notes are on the crystal's structure and ground state.", "An estimate puts this formula's other structure higher. It rests on a stored DFT result in our DFT code's r²SCAN+rVV10, shifted by a fit to the scale of our DFT code's r²SCAN. Only the shift depends on a structure that a learned potential relaxed."]}, "run_times": {"this_property": ["Our DFT code, r²SCAN single point with density of states (7 atoms, 5×5×5 k-mesh, 12×12×12 k-mesh for the density of states): 7 s on 16 vCPUs (AMD EPYC)."]}}